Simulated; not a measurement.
{"formula": "Nd2W2O7(TeO3)2", "space_group": "P-1", "property": "effective masses", "method": {"name": "r²SCAN without spin–orbit coupling or phonons, as the bare bands' conductivity masses, averaged over each edge's carriers at 300 K", "program": "Our DFT code and BoltzTraP2 26.3.1"}, "notes": ["A carrier's mass is the harmonic mean over directions.", "The distance to the next band is the least at one k-point, among the states within 0.1 eV of the edge.", "Spin–orbit coupling on its heavy atoms can change the masses markedly.", "Real 4f levels, which are left out, can lie within the gap, and then take the place of a band edge.", "Coordinates of k are in the reciprocal axes of the conventional cell.", "The remaining notes are on the crystal's structure and ground state.", "Nd is calculated as trivalent, with its 4f electrons held in the core, so their moment and levels are left out. Its PAW file is pslibrary's, regenerated with an added f projector that was set by agreement with VASP.", "The gap in r²SCAN is usually too narrow, but the 4f levels that are left out, above all Pr's and Tb's, can really lie inside a wide gap, and make the real one narrower still.", "The ground state's values with spin–orbit coupling are our DFT code's without it, plus the changes that VASP finds in r²SCAN, since our DFT code can't add it with our PAW files that hold 4f electrons in the core."], "caution": "Some of these results are doubtful; see the notes after them.", "values": {"electron_mass_mₑ": 4.6, "electron_masses_by_direction_mₑ": {"at 5° from [101]": 2.4, "at 9° from b": 6.5, "at 24° from a": 11}, "electron_density_of_states_mass_mₑ": 5.3, "effective_density_of_conduction_states_at_300_K_per_cm3": 3e+20, "conduction_bottom_at": "zone-boundary point k = (0.5, 0, 0)", "distance_to_the_next_conduction_band_eV": 0.09, "hole_mass_mₑ": 4.7, "hole_masses_by_direction_mₑ": {"at 25° from [101]": 3.5, "at 13° from [11−1]": 5.2, "at 21° from b": 6.3}, "hole_density_of_states_mass_mₑ": 5.2, "effective_density_of_valence_states_at_300_K_per_cm3": 3e+20, "valence_top_at": "zone-boundary point k = (0, 0.5, −0.5)", "distance_to_the_next_valence_band_eV": 0.08}, "structure": {"cell": {"a": 6.668, "b": 6.927, "c": 11.63, "alpha": 90.19, "beta": 98.15, "gamma": 93.41}, "sites": [["Nd", "2i", 0.1344, 0.3717, 0.3663], ["Nd", "2i", 0.2718, 0.8685, 0.8824], ["W", "2i", 0.251, 0.8833, 0.1886], ["W", "2i", 0.3859, 0.3726, 0.7016], ["Te", "2i", 0.253, 0.3908, 0.0497], ["Te", "2i", 0.3278, 0.8179, 0.5575], ["O", "2i", 0.0117, 0.1023, 0.8525], ["O", "2i", 0.0767, 0.3218, 0.1558], ["O", "2i", 0.1171, 0.6535, 0.4865], ["O", "2i", 0.1529, 0.4578, 0.7242], ["O", "2i", 0.1776, 0.8543, 0.679], ["O", "2i", 0.2309, 0.6678, 0.0491], ["O", "2i", 0.2948, 0.0474, 0.3091], ["O", "2i", 0.2994, 0.6556, 0.2801], ["O", "2i", 0.319, 0.2515, 0.5656], ["O", "2i", 0.3438, 0.0423, 0.0718], ["O", "2i", 0.4201, 0.1696, 0.8022], ["O", "2i", 0.4883, 0.6111, 0.6223], ["O", "2i", 0.4907, 0.5882, 0.8541]], "relaxed_in": "r²SCAN", "starting_structure": "a measured one from the Crystallography Open Database"}, "ground_state": {"method": "r²SCAN", "program": "our DFT code", "energy_above_hull_meV_per_atom": 0, "magnetic_order_without_4f_moments": "none"}, "notes_on_the_results": {"on_the_method": {"known_error": "We have no test on bands as narrow as its electrons' and holes', whose masses depend strongly on the functional, and whose real carriers often hop as small polarons."}}, "run_times": {"this_property": ["Our DFT code, r²SCAN single point with band energies, 6 runs (38 atoms, 24 k-points): from 14 s (bands at 7 k-points) to 97 s (bands at 320 k-points) on 16 vCPUs (AMD EPYC), summing to 5.2 min.", "BoltzTraP2, band interpolation and Boltzmann transport (38 atoms, 11 bands, 320 irreducible k-points): 5 s on 4 vCPUs (AMD EPYC).", "Together these used 84 vCPU-minutes."]}}